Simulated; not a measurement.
{"formula": "Sr4Ir", "space_group": "Cmce", "property": "Bader charges", "method": {"name": "r²SCAN+rVV10, with Bader's analysis of the density", "program": "our DFT code", "known_error": "In our tests on over 100 crystals, our DFT code's and VASP's mean charges of an element differed by 0.01 e in the median, and by about 0.3 e at most, in perchlorates, where our DFT code's match a calculation with all the electrons."}, "notes": ["Sites are numbered by element in the order of the structure's list, and are given only where an element's atoms differ by 0.05 e or more.", "A Bader charge is not an oxidation state: in a salt it's usually smaller, and in an alloy it also counts how the atoms share the space.", "Our own script averages the atoms' charges, and gives any maximum of the density on a bond between two like atoms of a non-metal or metalloid to those atoms.", "The values leave out spin–orbit coupling."], "caution": "Some of these results are doubtful; see the notes after them.", "values": {"mean_charges_e": null}, "structure": {"cell": {"a": 8.424, "b": 14.85, "c": 7.039}, "sites": [["Sr", "8e", 0.25, 0.0759, 0.25], ["Sr", "8f", 0, 0.1619, 0.7788], ["Ir", "4a", 0, 0, 0]], "relaxed_in": "r²SCAN+rVV10", "starting_structure": "a calculated one from the Alexandria database"}, "ground_state": {"method": "r²SCAN+rVV10", "program": "our DFT code", "energy_above_hull_meV_per_atom": 32, "magnetic_order": "ferromagnetic", "kind_of_order_is_decided_in_this_method": false}, "notes_on_the_results": {"notes": ["A run for this analysis departs from the ground state's: a moment differs by 0.17 μB. So one of the two isn't converged, or they are in different states. For that reason its figures, which follow, don't count as the crystal's values.", "Bader charges, in e, as each element's mean: Sr +0.73 and Ir −2.91.", "Where an element's atoms differ, their charges by site are: Sr1 +1.01 and Sr2 +0.45.", "The atoms' regions have mean volumes, in Å³, of: Sr 39.7 and Ir 61.4.", "The remaining notes are on the crystal's structure and ground state.", "Another structure of this formula, one built by analogy with a form of Eu₄Ir, in space group I4_1/amd, lies 21 meV per atom below the crystal.", "The magnetic order is undecided, since no order with opposed spins was tried. DFT often gives a metal weak moments that the real one lacks, so this one's may not be real.", "The moments vanish in a run with spin–orbit coupling, so the magnetic order that is given may exist only without it."]}, "run_times": {"this_property": ["Our DFT code, r²SCAN+rVV10 single point with Bader charges (10 atoms, 192 k-points, spin-polarised): 2.2 min on 16 vCPUs (AMD EPYC)."]}}